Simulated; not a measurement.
{"formula": "Sr8Rh5", "space_group": "Pm-3m", "property": "relaxed structure and formation energy", "method": {"name": "r²SCAN", "program": "dft", "known_error": "On alloys and other crystals with few anions or none in our tests, it missed measured formation enthalpies by 0.05 eV per atom and volumes by 1.5% on average. Its competing phases and elements may have used one too. Put on one zero, their energies agreed within 0.13 meV per atom in nine of ten, but about one magnetic run in fifty ended in another state."}, "notes": ["A learned potential took the relaxation's first steps, and DFT finished it. No distortion of lower symmetry was looked for, except any that an order of spins or orbitals brings, so the crystal may be unstable against one.", "The hull is built from a list of measured and predicted phases of these elements, in the same method. Most of those were relaxed by a learned potential and then loosely by DFT, which in a few left the potential's cell as it was.", "In our tests the cohesive energies of 22 transition metals missed by 0.4 eV per atom on average, and a compound carries its elements' errors in proportion.", "The states at the Fermi level are averaged over about 0.1 eV.", "A label such as Rh1 counts that element's sites, in the structure's order.", "The formation energy is relative to fcc Sr (ferromagnetic in r²SCAN, unlike the real metal; the moments lower it by about 8 meV per atom) and fcc Rh.", "Our list of phases has no other structure of this formula, so none was compared."], "structure": {"cell": {"a": 7.251}, "sites": [["Sr", "8g", 0.2517, 0.2517, 0.2517], ["Rh", "1a", 0, 0, 0], ["Rh", "1b", 0.5, 0.5, 0.5], ["Rh", "3c", 0, 0.5, 0.5]], "relaxed_in": "r²SCAN", "before_relaxation": {"source": "a calculated one from the Materials Project", "space_group": "Pm-3m", "cell": {"a": 7.259}, "sites": [["Sr", "8g", 0.2511, 0.2511, 0.2511], ["Rh", "1a", 0, 0, 0], ["Rh", "1b", 0.5, 0.5, 0.5], ["Rh", "3c", 0, 0.5, 0.5]]}}, "values": {"formation_energy_eV_per_atom": -0.104, "energy_above_hull_meV_per_atom": 113, "cohesive_energy_eV_per_atom": 3.3, "band_gap_eV": 0.0, "states_at_fermi_level_per_eV_per_atom": 0.84, "unenhanced_sommerfeld_coefficient_mJ_per_K2_per_mol_of_atoms": 1.98, "density_g_per_cm3": 5.29, "volume_Å3_per_atom": 29.33, "magnetic_order": "none", "dimensions_of_bonding": 3, "is_polar": false, "nearest_neighbours_Å": {"Sr–Rh": 3.12}, "neighbours": {"Sr": "5 Rh (1 at 3.12, 3 at 3.13 and 1 at 3.16 Å) and 6 Sr (3 at 3.60 and 3 at 3.65 Å)", "Rh1": "8 Sr at 3.16 Å [cube]", "Rh2": "8 Sr at 3.12 Å and 6 Rh at 3.63 Å", "Rh3": "8 Sr at 3.13 Å and 2 Rh at 3.63 Å"}, "lowest_mixture_of_other_formulas": [{"formula": "Sr5Rh2", "space_group": "C2/c", "share_of_atoms": 0.74, "formation_energy_eV_per_atom": -0.195, "structure_is_from": "Alexandria"}, {"formula": "SrRh2", "space_group": "Fd-3m", "share_of_atoms": 0.26, "formation_energy_eV_per_atom": -0.278, "structure_is_from": "the Materials Project"}], "energy_above_that_mixture_meV_per_atom": 113}, "notes_on_the_results": {"notes": ["The relaxed crystal is itself among the listed phases, one from the Materials Project, and the Materials Project or the COD lists a sample in its space group.", "No lower state came from starting with parallel spins. The first, coarse run had moments, which died in the relaxation."]}, "run_times": {"relaxation_and_ground_state": ["r²SCAN single point, 5 runs (13 atoms): from 15 s (32 k-points, spin-polarised) to 19 s (5×5×5 k-mesh, light settings) on 4 vCPUs, summing to 80 s.", "r²SCAN relaxation, 2 runs (13 atoms, 5×5×5 k-mesh, spin-polarised, 4 steps): 8 to 13 s each on 16 vCPUs (AMD EPYC).", "r²SCAN single point with band energies (13 atoms, 128 k-points, bands at 51 k-points): 9 s on 16 vCPUs (AMD EPYC).", "Together these used 13 vCPU-minutes."]}}